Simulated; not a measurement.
{"formula": "MnTe2", "space_group": "Pa-3", "property": "band gap", "method": {"name": "HSE06, without phonons or spin–orbit coupling", "program": "dft", "known_error": "In our tests on eight chalcogenides of divalent manganese, HSE06 missed the measured gap by 0.3 eV on average, and was about 1 eV too narrow in the one oxide."}, "notes": ["Spin–orbit coupling, which is left out, may narrow or close this gap.", "In our tests on 257 tellurides, it took 0.2 eV off the gap in the median, and up to 0.6.", "HSE06 can hold up moments and open a false gap in a compound that is really a metal, as many with one d electron or a mixed valence are.", "HSE06 with spin–orbit coupling isn't set up here for magnets.", "The remaining notes are on the crystal's structure and ground state.", "r²SCAN+rVV10 can give a metal moments that are too large, or that the real one lacks, and can choose the wrong order.", "r²SCAN's large moments on Mn made several metals' volumes over 5% too large in our tests."], "caution": "The crystal's structure or ground state is in some doubt; see the notes after the results.", "structure": {"cell": {"a": 6.898}, "sites": [["Mn", "4a", 0, 0, 0], ["Te", "8c", 0.3837, 0.3837, 0.3837]], "relaxed_in": "r²SCAN+rVV10", "starting_structure": "a measured one from the Crystallography Open Database"}, "values": {"band_gap_eV": 0.46, "gap_type": "indirect", "valence_top_at": "X", "conduction_bottom_at": "Γ", "least_direct_gap_eV": 0.67, "least_direct_gap_at": "X", "band_gap_with_spin_orbit_eV": null}, "ground_state": {"method": "r²SCAN+rVV10", "program": "dft", "energy_above_hull_meV_per_atom": 0, "band_gap_eV": 0.0, "band_gap_with_spin_orbit_eV": 0.0, "magnetic_order": "antiferromagnetic"}, "notes_on_the_results": {"notes": ["The remaining notes are on the crystal's structure and ground state.", "In its magnetic order, a distortion strains the crystal by up to 0.3%, which is averaged out in the structure that is given.", "The ground state's bands, in r²SCAN+rVV10, touch or overlap only slightly, and that functional can close a real gap."]}, "run_times": {"this_property": ["HSE06 single point with band energies, 2 runs (12 atoms, 54 k-points, spin-polarised): 92 s (bands at 4 k-points) and 1.7 min (bands at 6 k-points) on 16 vCPUs (AMD EPYC).", "PBEsol+U single point, 2 runs (12 atoms, 3×3×3 k-mesh, spin-polarised): 9 to 11 s each on 4 vCPUs (AMD EPYC).", "PBEsol+U search for the lowest filling of the orbitals (12 atoms, 3×3×3 k-mesh, spin-polarised, light settings): 10 s on 4 vCPUs (AMD EPYC).", "HSE06 single point with band energies (12 atoms, 54 k-points, bands at 6 k-points, spin-polarised): 3.2 min on 32 vCPUs (AMD EPYC).", "Together these used 2.6 vCPU-hours."]}}